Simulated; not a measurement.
{"formula": "CoAsS", "space_group": "P2_13", "property": "phonon spectrum", "method": {"name": "harmonic phonons by finite displacements in r²SCAN", "program": "The DFT code for the forces and phonopy 4.13 for the interpolation, with our own scripts for the force constants and sums", "known_error": "In our tests of r²SCAN on insulators without moments, the highest optical frequency at Γ, without any longitudinal shift, was typically 1.3% from the measured one (91 crystals) and the entropy at 298 K 1.2% (62), with nine in ten within about 6 and 4%, but one soft polar mode was 30% too low."}, "notes": ["The force constants are from frozen waves at 4 distinct wavevectors, on a superlattice that is at least 11 Å across.", "The LO–TO splitting is from Born charges and ε∞ found by perturbation theory with r²SCAN.", "The sums over the modes are given whether or not the crystal survives to each temperature, and leave out anharmonicity and thermal expansion.", "An instability between the calculated wavevectors could be missed, as could a weak one to a uniform strain.", "The Debye temperature is that of a Debye spectrum with the same mean frequency, and can lie far from the usual one, which rests on the sound waves.", "The dispersion's lines are in the reciprocal axes of the conventional cell, and run from Γ up to the wave that doubles the primitive cell. A point with * is interpolated, which is least sure for the lowest branches, and can make a real mode imaginary. At ζ = 0 the longitudinal modes have their shift for that direction.", "The remaining notes are on the crystal's structure and ground state.", "A real form can lie above another if it is made at high pressure or temperature. DFT can also misrank two forms, as r²SCAN puts rutile above anatase, and hcp Co above bcc.", "The gap in r²SCAN is typically 20 to 30% too narrow, by our tests."], "caution": "The crystal's structure or ground state is in some doubt; see the notes after the results.", "structure": {"cell": {"a": 5.561}, "sites": [["Co", "4a", 0.0065, 0.0065, 0.0065], ["As", "4a", 0.3798, 0.3798, 0.3798], ["S", "4a", 0.6176, 0.6176, 0.6176]], "relaxed_in": "r²SCAN", "starting_structure": "a calculated one from the Materials Project"}, "values": {"has_imaginary_modes": false, "highest_frequency_cm-1": 404, "optical_frequencies_at_gamma_cm-1": [166, 166, 166, 166, 179, 179, 225, 225, 225, 261, 261, 261, 261, 262, 262, 274, 274, 274, 292, 292, 292, 332, 332, 341, 341, 341, 357, 357, 357, 370, 400, 400, 400], "frequencies_at_zone_boundary_cm-1": {"X": [110, 110, 114, 114, 183, 183, 193, 193, 196, 196, 207, 207, 240, 240, 249, 249, 266, 266, 285, 285, 289, 289, 305, 305, 332, 332, 337, 337, 346, 346, 360, 360, 387, 387, 402, 402], "M": [148, 148, 153, 153, 172, 172, 175, 175, 195, 195, 204, 204, 242, 242, 250, 250, 262, 262, 271, 271, 298, 298, 303, 303, 332, 332, 335, 335, 351, 351, 358, 358, 394, 394, 402, 402], "R": [171, 171, 171, 171, 173, 173, 173, 173, 192, 192, 192, 192, 247, 247, 247, 247, 272, 272, 272, 272, 287, 287, 287, 287, 343, 343, 343, 343, 353, 353, 353, 353, 402, 402, 402, 402]}, "dispersion_cm-1": {"(ζ, 0, 0)": {"ζ = 0": [0, 0, 0, 166, 166, 166, 166, 179, 179, 225, 225, 225, 261, 261, 261, 262, 262, 264, 274, 274, 288, 292, 292, 292, 332, 332, 341, 341, 341, 357, 357, 370, 370, 400, 400, 400], "ζ = 1/4*": [59, 60, 104, 149, 156, 174, 181, 183, 189, 210, 215, 222, 245, 249, 259, 261, 264, 270, 278, 281, 285, 293, 298, 299, 330, 335, 336, 340, 343, 353, 358, 366, 377, 394, 401, 402], "ζ = 1/2": [110, 110, 114, 114, 183, 183, 193, 193, 196, 196, 207, 207, 240, 240, 249, 249, 266, 266, 285, 285, 289, 289, 305, 305, 332, 332, 337, 337, 346, 346, 360, 360, 387, 387, 402, 402]}, "(ζ, ζ, 0)": {"ζ = 0": [0, 0, 0, 166, 166, 166, 166, 179, 179, 225, 225, 225, 261, 261, 261, 262, 262, 264, 274, 274, 288, 292, 292, 292, 332, 332, 341, 341, 341, 357, 357, 370, 370, 400, 400, 400], "ζ = 1/4*": [84, 97, 132, 156, 162, 167, 178, 185, 196, 205, 207, 212, 241, 249, 256, 259, 261, 266, 272, 286, 289, 294, 303, 305, 328, 331, 336, 342, 344, 351, 357, 365, 382, 394, 400, 403], "ζ = 1/2": [148, 148, 153, 153, 172, 172, 175, 175, 195, 195, 204, 204, 242, 242, 250, 250, 262, 262, 271, 271, 298, 298, 303, 303, 332, 332, 335, 335, 351, 351, 358, 358, 394, 394, 402, 402]}, "(ζ, ζ, ζ)": {"ζ = 0": [0, 0, 0, 166, 166, 166, 166, 179, 179, 225, 225, 225, 261, 261, 261, 262, 262, 264, 274, 274, 288, 292, 292, 292, 332, 332, 341, 341, 341, 357, 357, 370, 370, 400, 400, 400], "ζ = 1/4*": [110, 110, 153, 163, 164, 167, 181, 182, 195, 201, 203, 206, 240, 248, 248, 256, 260, 261, 279, 280, 288, 296, 304, 305, 327, 333, 340, 343, 345, 351, 357, 363, 387, 395, 401, 403], "ζ = 1/2": [171, 171, 171, 171, 173, 173, 173, 173, 192, 192, 192, 192, 247, 247, 247, 247, 272, 272, 272, 272, 287, 287, 287, 287, 343, 343, 343, 343, 353, 353, 353, 353, 402, 402, 402, 402]}}, "density_of_states": {"bin_width_cm-1": 25, "percent_of_modes": [0, 0, 0, 1, 2, 4, 7, 13, 6, 6, 12, 10, 5, 15, 8, 5, 6]}, "mean_frequency_cm-1": 268, "mean_frequency_by_element_cm-1": {"Co": 262, "As": 214, "S": 327}, "debye_temperature_of_the_mean_frequency_K": 514, "widest_gap_cm-1": 19, "branch_groups": [{"branches": 12, "range_cm-1": [0, 226], "kinetic_energy_percent": {"As": 66, "Co": 24, "S": 10}}, {"branches": 12, "range_cm-1": [237, 308], "kinetic_energy_percent": {"Co": 57, "As": 27, "S": 17}}, {"branches": 12, "range_cm-1": [327, 404], "kinetic_energy_percent": {"S": 73, "Co": 19}}], "zero_point_energy_meV_per_atom": 49.8, "vibrational_free_energy_meV_per_atom": {"50 K": 50, "100 K": 49, "200 K": 39, "298 K": 21, "600 K": -75, "1000 K": -260}, "vibrational_entropy_J_per_K_mol_atoms": {"50 K": 0.6, "100 K": 4.1, "200 K": 13.8, "298 K": 21.8, "600 K": 37.9, "1000 K": 50.4}, "isochoric_heat_capacity_J_per_K_mol_atoms": {"50 K": 2.0, "100 K": 9.1, "200 K": 18.3, "298 K": 21.5, "600 K": 24.0, "1000 K": 24.6}, "isochoric_specific_heat_at_298_K_J_per_g_K": 0.39, "mean_on_site_force_constant_N_per_m": {"Co": 255, "As": 224, "S": 211}, "rms_displacement_along_one_axis_at_298_K_Å": {"Co": 0.054, "As": 0.057, "S": 0.059}, "rms_displacement_along_one_axis_at_0_K_Å": {"Co": 0.035, "As": 0.034, "S": 0.042}}, "measured": ["Measured on CoAsS (cobaltite, Pca21): heat capacity 67.2 J/(mol K) (288 to 372 K).", "Measured on CoAsS (Pca21): heat capacity 68.7 J/(mol K) (283 to 373 K, mean over range)."], "ground_state": {"method": "r²SCAN", "program": "dft", "energy_above_hull_meV_per_atom": 12, "magnetic_order": "none"}, "notes_on_the_results": {"notes": ["The optical frequencies at Γ are without the shift of the longitudinal modes, which takes none above the highest.", "The zone's boundary is listed only where a wave doubles the cell. The softest mode there has 52% of its kinetic energy on As, 32% on Co and 15% on S, and moves the atoms mostly across the wavevector. As moves furthest.", "The remaining notes are on the crystal's structure and ground state.", "The crystal lies 12 meV per atom above another structure of this formula, one from the Materials Project in space group Pmn2_1."]}, "run_times": {"this_property": ["r²SCAN single point, 7 runs (12 atoms, 128 k-points): 13 to 35 s each on 4 vCPUs (AMD EPYC), summing to 3.6 min.", "r²SCAN single point, 21 runs (24 atoms): from 23 s to 35 s (both of those: 64 k-points) on 16 vCPUs (AMD EPYC), summing to 11 min.", "r²SCAN DFPT permittivity and Born charges with their ground state (12 atoms, 128 k-points, further k-points of its own for the field's response): 23 s on 16 vCPUs (AMD EPYC).", "phonopy, phonon spectrum and thermal properties from given force constants (12 atoms): 2 s on 4 vCPUs (AMD EPYC).", "phonopy, phonon density of states from given force constants (12 atoms): 1 s on 4 vCPUs (AMD EPYC).", "phonopy, phonon dispersion from given force constants (12 atoms): 1 s on 4 vCPUs (AMD EPYC).", "Together these used 3.2 vCPU-hours."]}}